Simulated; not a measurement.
{"property": "formation energy and charge levels of a defect in a 2D semiconductor or insulator", "host": "monolayer PdSe₂ (pentagonal)", "formula": "PdSe2", "defect": "an adatom of Pd", "symbol": "Pd_ad", "series": ["Adatoms on monolayer PdSe₂, with what is put in changing", "Monolayers with Pd as an adatom, with the host changing"], "method": "Plane-wave PAW DFT in our DFT code, on a free-standing monolayer that repeats only in its plane, with no symmetry and no vibrations. r²SCAN+rVV10 made 121 rough relaxations in a cell of 48 sites at one k-point, from different sites, remade bonds, random moves and net spins, and from the lowest neutral shapes among 120 relaxations in the learned potential PET-MAD and in another. r²SCAN+rVV10 relaxed the lowest few at each charge in the main cell of 72 sites at Γ, and HSE06, which has no dispersion here, relaxed the lowest few of those, and each charge's shape at the next. r²SCAN+rVV10 also tried HSE06's lowest. rev-vdW-DF2 relaxed only r²SCAN+rVV10's lowest, or failing that HSE06's. Each of these three functionals has its own lattice, which is held. Forces were brought under 0.025 eV/Å. The charges from −2 to +2 were tried. The screened hybrid is a single point on HSE06's structure. It is r²SCAN with a share of exact exchange that follows the sheet's calculated screening, from 7% at short range to 100% at long range. Spin–orbit coupling is only in the values that name it, which are single points with any moment along the normal. Each listed charge's lowest state in the main cell was tested by our DFT code's search for lower electronic states. A charged cell is corrected to a lone defect by our own form of the dielectric-slab correction (after Komsa and others, Phys. Rev. X 4, 031044), with r²SCAN+rVV10's static polarisabilities and the far atoms' potentials.", "lab_check_and_known_error": "This kind missed its lab check for levels, sites and ionisation energies, and passed it for the type of doping. The levels were measured by tunnelling in Mo and W dichalcogenides on substrates, while these sheets are free, and are themselves uncertain by 0.1 to 0.35 eV. With spin–orbit shifts added, HSE06's one-electron levels missed 21 measured depths by 0.30 eV on average (14% of the gap, against a mark of 10%), mostly by being shallower, and ordered 87% of clearly different pairs rightly. Its charge transition levels missed 12 by 0.29 eV (15%), the screened hybrid's by 0.27 (14%), and both ordered only 55% rightly. HSE06 had the measured type of doping in 24 of 26 cases, and the site, shape or spin in 10 of 14, some of them measured on thicker crystals, and two hosts' ionisation energies missed by 3% on average. Before doubtful measurements were set aside those were 25 of 29, 10 of 15 and, for three hosts, 6%. No formation energy was checked against a measurement. In r²SCAN+rVV10, and mostly in Mo and W dichalcogenides, a cell about twice as large moved formation energies and levels by 0.02 eV on average (under 1% of the mean energy or gap), though a shallow carrier's can move by 0.2. In that functional VASP repeated 49 formation energies to 0.02 eV on average (0.7% of their mean size), and 99 levels to under 0.01 eV (0.3% of the gap). In 59 cases from across this kind, a search with three times the starts found an HSE06 state that was over 0.1 eV lower (4% of a typical gap) at 10 of 195 charges, by up to 0.85 eV, though at none in a Mo or W dichalcogenide.", "definitions": "A defect counts as named while its guests stay near their sites and no other atom leaves its own by most of a bond. Other defects of the same atoms, such as swaps, weren't searched in full. Charge transition levels are thermodynamic, between the lowest shapes and spins found at each charge, and include the weakly screened energy of charging a sheet in vacuum. Of the band gaps, only the screened hybrid's and G₀W₀'s have that energy too, so a level just beyond another method's edge (a negative depth) can be inside a free sheet's gap. The screened hybrid's depths can be a few tenths of an eV too large, as its gap is mostly wider than G₀W₀'s and lacks spin–orbit coupling. A substrate or a dielectric would narrow the gap, and make donors and acceptors shallower. A carrier spreads over the cell if its mean weight on the outer half of the atoms is over 60% of that on all. A charge that is only such a carrier isn't counted, and a method that doesn't hold a charge has no value for its levels. A defect that is positive at mid-gap acts as a donor, and one that is negative as an acceptor, while a neutral one may still be a deep trap. There two charges are given where a level lies within 0.1 eV, and a neutral defect's spread carrier counts as given up. The screening length is 2π times the in-plane polarisability. One-electron levels are Kohn–Sham eigenvalues above that method's valence band, aligned by the far atoms with no charge correction. They're among the ten bands on either side of the last filled one, less those that spread over the cell. Without spin or spin–orbit coupling each holds two electrons. HSE06's solid reservoirs have r²SCAN+rVV10's cells, which are scaled to its own minimum unless they hold layers, chains or molecules. In a limit that is rich in one of the host's elements, the monolayer sets the other's, and no further compound is considered. A method in which the monolayer is unstable against its elements has no such limits. Heights count from the bent sheet, and nearest atoms are in Å from the defect's middle, with z along the normal. Moments are Hirshfeld's. A small v is a vacancy.", "notes": ["HSE06 suits metals poorly, so its formation energies that rest on metallic Pd are less sure, though the levels don't rest on that. In HSE06, r²SCAN+rVV10 and rev-vdW-DF2 that metal has a cohesion of about 3.0, 4.4 and 4.0 eV an atom.", "Pd_ad(-1) bends or strains the whole cell, so its energy depends on the cell's size.", "In HSE06 the level to the charge +2 lies well inside the valence band, and isn't listed.", "In HSE06 the level to the charge -2 lies well inside the conduction band, and isn't listed."], "host_values": {"lattice_constants_Å": {"HSE06": [5.681, 5.846], "r²SCAN+rVV10": [5.642, 5.846], "rev-vdW-DF2": [5.678, 5.882]}, "bonds_in_HSE06_Å": {"Se–Se": [2.37], "Pd–Se": [2.43, 2.44]}, "band_gap_eV": {"HSE06": 2.21, "screened hybrid": 2.8, "r²SCAN+rVV10": 1.61, "rev-vdW-DF2": 1.39, "r²SCAN+rVV10 with spin–orbit coupling": 1.6, "G₀W₀ from r²SCAN, on HSE06's structure": 2.54}, "valence_band_from_the_vacuum_eV": {"HSE06": -5.97, "screened hybrid": -6.3, "r²SCAN+rVV10": -5.61, "rev-vdW-DF2": -5.6, "r²SCAN+rVV10 with spin–orbit coupling": -5.61}, "static_screening_length_in_r²SCAN+rVV10_Å": 28.5, "formation_energy_eV_per_formula_unit": {"HSE06": -1.3, "r²SCAN+rVV10": -0.51, "rev-vdW-DF2": -0.38}}, "states": [{"charge": 1, "method": "HSE06", "net_spin_μB": 1, "structure": "One Pd lies 0.93 Å beyond the sheet's outer plane of atoms, in a hollow, with 3 Se at 2.53, 2.62 and 2.64 Å and 2 Pd at 2.76 and 2.87 Å. The sheet bends by 0.3 Å across the cell.", "largest_moments_μB": ["Pd 0.52", "Se 0.11", "Se 0.10", "Se 0.06"], "Bader_charges_e": ["Pd +0.24"], "charge_correction_eV": 0.7, "nearest_atoms": ["Pd 0.00 0.00 1.46", "Se -1.71 -1.64 0.58", "Se 2.17 1.12 0.52", "Se -0.58 -0.34 -1.09", "Pd 1.70 -1.09 -0.43", "Pd -1.18 1.93 -0.30", "Se -3.38 1.29 0.57", "Se 1.06 2.64 -0.95"], "next_states_found": [{"higher_by_eV": {"HSE06": 0.8}, "net_spin_μB": 1, "structure": "One Se lies 0.98 Å outwards and 0.60 Å sideways from a site of Se, with 3 Pd at 2.33, 2.46 and 2.48 Å. From it, that site's other neighbours are 1 Se at 4.65 Å. One Pd lies 0.61 Å inwards and 0.93 Å sideways from a site of Se, with 4 Se at 2.33 (×2) and 3.03 (×2) Å and 4 Pd at 2.83 (×2) and 2.92 (×2) Å. The sheet bends by 0.5 Å across the cell."}]}, {"charge": 0, "method": "HSE06", "net_spin_μB": 0, "structure": "One Pd lies 0.88 Å beyond the sheet's outer plane of atoms, in line with a site of Se on the sheet's far side along the normal, with 2 Se at 2.34 Å and 2 Pd at 2.86 and 2.95 Å. Of the host's atoms, these have drawn apart: Se–Se from 2.37 to 2.92 Å. The sheet bends by 0.3 Å across the cell.", "Bader_charges_e": ["Pd +0.10"], "nearest_atoms": ["Pd 0.00 0.00 1.71", "Se 1.62 -1.66 1.39", "Se 0.18 -0.12 -0.63", "Pd -2.11 -0.78 -0.05", "Pd 0.75 2.20 -0.11", "Se -2.66 1.46 0.66", "Se 2.92 1.49 0.78"], "next_states_found": [{"higher_by_eV": {"HSE06": 0.38}, "net_spin_μB": 0, "structure": "One Se lies 0.90 Å outwards and 0.55 Å sideways from a site of Se, with 3 Pd at 2.34 and 2.46 (×2) Å. One Se lies 0.90 Å outwards and 0.55 Å sideways from a site of Se, with 3 Pd at 2.34 and 2.46 (×2) Å. One Pd lies 0.74 Å inwards and 0.93 Å sideways from a site of Se, with 4 Se at 2.34 (×2) and 2.91 (×2) Å and 4 Pd at 2.89 (×2) and 3.02 (×2) Å. Those two sites are 2.37 Å apart. The sheet bends by 0.6 Å across the cell."}, {"higher_by_eV": {"HSE06": 0.66}, "net_spin_μB": 2, "structure": "One Se lies 0.95 Å outwards and 0.56 Å sideways from a site of Se, with 3 Pd at 2.34 and 2.51 (×2) Å. One Se lies 0.94 Å outwards and 0.55 Å sideways from a site of Se, with 3 Pd at 2.34 and 2.51 (×2) Å. One Pd lies 0.73 Å inwards and 0.93 Å sideways from a site of Se, with 4 Se at 2.34 (×2) and 3.01 (×2) Å and 4 Pd at 2.83 (×2) and 2.95 (×2) Å. Those two sites are 2.37 Å apart. The sheet bends by 0.5 Å across the cell."}]}, {"charge": -1, "method": "HSE06", "net_spin_μB": 1, "structure": "One Se lies 0.94 Å outwards and 0.55 Å sideways from a site of Se, with 3 Pd at 2.36 and 2.49 (×2) Å. One Se lies 0.92 Å outwards and 0.54 Å sideways from a site of Se, with 3 Pd at 2.36 and 2.49 (×2) Å. One Pd lies 0.74 Å inwards and 0.91 Å sideways from a site of Se, with 4 Se at 2.36 (×2), 2.83 and 2.89 Å and 4 Pd at 2.90 (×2), 3.00 and 3.05 Å. Those two sites are 2.37 Å apart. The sheet bends by 0.7 Å across the cell.", "largest_moments_μB": ["Pd 0.40", "Se 0.18", "Se 0.17"], "Bader_charges_e": ["Se -0.28", "Se -0.28", "Pd +0.09"], "charge_correction_eV": 0.7, "nearest_atoms": ["Se 1.09 -0.96 1.87", "Se -1.08 0.98 -1.84", "Pd -0.01 -0.02 0.01", "Pd -0.19 2.96 -0.63", "Pd 0.19 -2.94 0.66", "Pd 2.87 -0.09 0.36", "Pd -2.88 0.12 -0.35", "Se -1.86 -2.08 -0.55", "Se 1.87 2.12 0.57", "Se 2.37 -3.75 1.32", "Se -2.36 3.77 -1.30", "Se 3.45 -2.35 -0.26", "Se -3.46 2.37 0.27"], "next_states_found": [{"higher_by_eV": {"HSE06": 0.16}, "net_spin_μB": 1, "structure": "One Pd lies 0.59 Å beyond the sheet's outer plane of atoms, with 3 Se at 2.37, 2.44 and 2.68 Å and 2 Pd at 2.79 and 2.97 Å. Of the host's atoms, these have drawn apart: Se–Se from 2.37 to 3.73 Å. The sheet bends by 0.6 Å across the cell."}]}], "lowest_neutral_shapes_of_the_search": [{"method": "r²SCAN+rVV10, roughly, in the small cell", "above_the_lowest_eV": 0.0, "net_spin_μB": 0, "structure": "One Pd lies 0.73 Å beyond the sheet's outer plane of atoms, in line with a site of Se on the sheet's far side along the normal, with 3 Se at 2.34, 2.38 and 2.95 Å and 2 Pd at 2.77 and 2.85 Å. Of the host's atoms, these have drawn apart: Se–Se from 2.39 to 3.02 Å. The sheet bends by 0.3 Å across the cell."}, {"method": "r²SCAN+rVV10, roughly, in the small cell", "above_the_lowest_eV": 0.17, "net_spin_μB": 0, "structure": "One Se lies 0.94 Å outwards and 0.56 Å sideways from a site of Se, with 3 Pd at 2.35, 2.46 and 2.49 Å. One Se lies 0.90 Å outwards and 0.51 Å sideways from a site of Se, with 3 Pd at 2.35, 2.46 and 2.48 Å. One Pd lies 0.74 Å inwards and 0.90 Å sideways from a site of Se, with 4 Se at 2.35 (×2), 2.84 and 2.95 Å and 4 Pd at 2.83 (×2), 3.00 and 3.06 Å. Those two sites are 2.39 Å apart. The sheet bends by 0.5 Å across the cell."}, {"method": "r²SCAN+rVV10, roughly, in the small cell", "above_the_lowest_eV": 0.29, "net_spin_μB": 0, "structure": "One Se lies 0.92 Å outwards and 0.77 Å sideways from a site of Se, with 3 Pd at 2.29, 2.43 and 2.54 Å. From it, that site's other neighbours are 1 Se at 3.54 Å. One Pd lies 0.49 Å beyond the sheet's outer plane of atoms, with 3 Se at 2.29, 2.35 and 2.57 Å and 2 Pd at 2.62 and 2.82 Å. The sheet bends by 0.5 Å across the cell."}, {"method": "r²SCAN+rVV10, roughly, in the small cell", "above_the_lowest_eV": 0.51, "net_spin_μB": 0, "structure": "One Pd lies 1.49 Å beyond the sheet's outer plane of atoms, bridging two atoms, with 2 Se at 2.41 and 2.47 Å and 1 Pd at 2.87 Å."}], "run_times": ["r²SCAN+rVV10 single point in our DFT code (48 atoms): 26 s on 4 vCPUs (AMD EPYC).", "r²SCAN+rVV10 rough relaxations of the search, up to eight in turn, in our DFT code, 23 runs (49 atoms): 71 to 2,302 s each on 4 vCPUs (AMD EPYC).", "relaxations with a learned potential, and not DFT (49 atoms): 15 s on one shared H100.", "relaxations with the learned potential PET-MAD, and not DFT (49 atoms): 88 s on 16 vCPUs (AMD EPYC).", "r²SCAN+rVV10 single point in our DFT code, 7 runs (72 to 73 atoms): 30 to 110 s each on 16 vCPUs (AMD EPYC).", "r²SCAN+rVV10 relaxation in our DFT code, 13 runs (73 atoms): 71 to 264 s each on 16 vCPUs (AMD EPYC, Intel Xeon).", "HSE06 single point in our DFT code (72 atoms): 16 s on one H200.", "HSE06 relaxation in our DFT code, 15 runs (73 atoms): 11 to 30 s each on one H200.", "HSE06 search for a lower electronic state in our DFT code, 5 runs (73 atoms): 33 to 51 s each on one H200.", "r²SCAN+rVV10 search for a lower electronic state in our DFT code, 5 runs (73 atoms): 181 to 781 s each on 16 vCPUs (AMD EPYC).", "screened hybrid single point in our DFT code (72 atoms): 26 s on one H200.", "screened hybrid single point with a search for a lower electronic state in our DFT code, 5 runs (73 atoms): 43 to 84 s each on one H200.", "rev-vdW-DF2 single point in our DFT code (72 atoms): 23 s on 16 vCPUs (AMD EPYC).", "rev-vdW-DF2 relaxation with a search for a lower electronic state in our DFT code, 5 runs (73 atoms): 77 to 253 s each on 16 vCPUs (AMD EPYC).", "r²SCAN+rVV10 spin–orbit single point in our DFT code (72 atoms): 11 s on one H200.", "r²SCAN+rVV10 spin–orbit single point with a search for a lower electronic state in our DFT code, 5 runs (73 atoms): 16 to 33 s each on one H200."]}